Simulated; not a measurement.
{"formula": "Cs3AgPb4", "space_group": "Pmmn", "property": "orbital make-up of the electronic states", "method": {"name": "r²SCAN, with Löwdin's projections of the states", "program": "our DFT code", "known_error": "In our tests on 61 crystals, our DFT code and VASP agreed within 0.05 eV on a centre and 1 point on a share nine times in ten, but another choice of orbitals often changes a share by 10 to 60% of itself, and typically moves a centre by 0.1 eV, or by 0.3 for an early metal's d and 0.7 for a metal's p."}, "notes": ["Our DFT code projects the states on free atoms' orbitals, made orthogonal by Löwdin's method, and our own script averages over energy, so counts and shares are approximate.", "A shell's centre is the mean energy of the middle 80% of its filled states, over all its element's atoms, and its marks are the means around their 10% and 90% points. Its count includes its share of the bonds, so a formally empty shell has one too.", "Energies are from the valence-band top, and states are counted down to −12 eV, or −17 for Cs 5p, Pb 6s and Pb 6p. A shell may have gaps between its marks, so its centre is a mean and needn't be a level. Weight in a distant band can pull a mark far out, and the centre too.", "The shares of the highest filled and the lowest empty state are means over any states that are degenerate with them. Those within 0.3 eV can differ, since a flatter band nearby can outweigh that state.", "The rest of the states lies in shells that aren't named, such as most elements' outer s, or in no orbital, as between the atoms. Most metals' empty p shells aren't projected on, so their neighbours' counts and shares take in part of that weight.", "The empty d shell of Cs isn't projected on, so the other atoms' shares take in part of that weight.", "These states are calculated without spin–orbit coupling, which would split Cs 5p and Pb 6p.", "The remaining notes are on the crystal's structure and ground state.", "In an intermetallic compound, boride, carbide or silicide of a transition metal, the gap in r²SCAN can be too wide as well as too narrow."], "structure": {"origin_choice": 2, "cell": {"a": 7.511, "b": 14.072, "c": 6.986}, "sites": [["Cs", "2a", 0.25, 0.25, 0.0506], ["Cs", "4e", 0.25, 0.0047, 0.6716], ["Ag", "2b", 0.25, 0.75, 0.8133], ["Pb", "4e", 0.25, 0.6356, 0.1667], ["Pb", "4f", 0.5335, 0.25, 0.5395]], "relaxed_in": "r²SCAN", "starting_structure": "a calculated one from the Alexandria database"}, "values": {"filled_shells": {"Cs 5p": {"electrons_per_atom": 6.0, "centre_eV": -9.92, "lower_mark_eV": -10.2, "upper_mark_eV": -9.7}, "Ag 4d": {"electrons_per_atom": 9.9, "centre_eV": -4.29, "lower_mark_eV": -4.4, "upper_mark_eV": -4.2}, "Pb 6s": {"electrons_per_atom": 1.7, "centre_eV": -7.82, "lower_mark_eV": -10.4, "upper_mark_eV": -4.9}, "Pb 6p": {"electrons_per_atom": 2.8, "centre_eV": -1.31, "lower_mark_eV": -6.1, "upper_mark_eV": -0.4}}, "shares_within_0.3_eV_of_the_valence_band_top_percent": {"Pb 6p": 92, "Pb 6s": 1, "Ag 4d": 1, "the rest": 6}, "shares_within_0.3_eV_of_the_conduction_band_bottom_percent": {"Pb 6p": 63, "Pb 6s": 3, "Ag 4d": 1, "the rest": 33}, "shares_of_the_highest_filled_state_percent": {"Pb 6p": 93, "Ag 4d": 1, "Pb 6s": 1, "the rest": 6}, "shares_of_the_lowest_empty_state_percent": {"Pb 6p": 64, "Pb 6s": 2, "Ag 4d": 1, "the rest": 33}}, "ground_state": {"method": "r²SCAN", "program": "our DFT code", "energy_above_hull_meV_per_atom": 0, "magnetic_order": "none"}, "notes_on_the_results": {"notes": ["The highest energy at which Cs 5p holds most of the states is −9.53 eV, and the next band begins 1.85 eV above that."]}, "run_times": {"this_property": ["Our DFT code, r²SCAN single point with density of states (16 atoms, 60 k-points, 256-point k-mesh for the density of states): 1.8 min on 16 vCPUs (Intel Xeon)."]}}